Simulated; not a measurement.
{"formula": "Hf5TiIn2", "space_group": "I4/mmm", "property": "plasma frequency and Fermi velocity", "method": {"name": "r²SCAN", "program": "Our DFT code and BoltzTraP2 26.3.1", "known_error": "In our tests on 28 metals, its plasma frequencies missed the measured ones by 13% in the median and were mostly too high, most of all in the magnets Fe and FeSn, at 1.7 and 2.6 times the measured."}, "notes": ["BoltzTraP2 interpolated the bands from 712 irreducible k-points. The sums over the Fermi surface are at 300 K, without spin–orbit coupling. The plasma frequency is Drude's, unscreened. All electrons are taken to have one mean free path λ, which isn't calculated. Correlations that make electrons heavier are left out."], "structure": {"cell": {"a": 4.346, "c": 18.174}, "sites": [["Hf", "2a", 0, 0, 0], ["Hf", "8g", 0, 0.5, 0.1203], ["Ti", "2b", 0, 0, 0.5], ["In", "4e", 0, 0, 0.2502]], "relaxed_in": "r²SCAN", "starting_structure": "a calculated one from the Alexandria database"}, "values": {"plasma_frequency_eV": 3.95, "rms_fermi_velocity_1e5_m_per_s": 3.98, "resistivity_times_mean_free_path_1e-16_ohm_m2": 14.3, "lowest_plasma_frequency_eV": 3.45, "highest_plasma_frequency_eV": 4.18, "resistivity_times_mean_free_path_along_best_axis_1e-16_ohm_m2": 12.0, "resistivity_times_mean_free_path_along_worst_axis_1e-16_ohm_m2": 22.7}, "ground_state": {"method": "r²SCAN", "program": "our DFT code", "energy_above_hull_meV_per_atom": 45, "magnetic_order": "none"}, "repeats": [{"of": "a sum over the Fermi surface", "report": ["Fermi surface at 300 K, on the structure that our DFT code relaxed, by BoltzTraP2 on VASP's bands in r²SCAN without spin–orbit coupling.", "The plasma frequency is 4.17 eV in the ab plane and 3.45 along c, with a root mean square of 3.95. The root-mean-square velocity is 3.97 × 10⁵ m/s. On its own k-mesh and at 300 K, this sum has 0.81 states per eV and atom at the Fermi level.", "With one mean free path for all electrons, the resistivity times that path is 12.0 × 10⁻¹⁶ Ω m² in the ab plane and 22.7 along c, with a harmonic mean of 14.2.", "Each run chooses its own uniform k-mesh, which here has 9,000 points, so part of any difference from another run may be the mesh's."], "run_times": {"this_calculation": ["BoltzTraP2, band interpolation and Boltzmann transport, 4 runs (8 atoms, 6 bands): from 3 s (264 irreducible k-points) to 6 s (712 irreducible k-points) on 4 vCPUs (AMD EPYC), summing to 18 s."]}}], "notes_on_the_results": {"notes": ["The plasma frequency is 4.18 eV in the ab plane and 3.45 along c, with a root mean square of 3.95. On their own k-mesh, these sums have 0.81 states per eV and atom at the Fermi level.", "The resistivity times λ is 12.0 × 10⁻¹⁶ Ω m² in the ab plane and 22.7 along c, with a harmonic mean of 14.3."]}, "run_times": {"this_property": ["Our DFT code, r²SCAN single point with band energies, 2 runs (8 atoms, 243 k-points): 24 s (bands at 60 k-points) and 32 s (bands at 108 k-points) on 4 vCPUs (Intel Xeon).", "Our DFT code, r²SCAN single point with band energies, 5 runs (8 atoms, 243 k-points): from 12 s (bands at 264 k-points) to 36 s (bands at 712 k-points) on 16 vCPUs (Intel Xeon), summing to 1.9 min.", "BoltzTraP2, band interpolation and Boltzmann transport, 4 runs (8 atoms, 6 bands): from 3 s (60 irreducible k-points) to 7 s (712 irreducible k-points) on 4 vCPUs (AMD EPYC), summing to 17 s.", "Together these used 36 vCPU-minutes."]}}